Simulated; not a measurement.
{"formula": "Be2Si2AsP3", "space_group": "C2", "property": "Seebeck coefficient against doping and temperature", "of": {"carriers": "holes"}, "method": {"name": "Boltzmann equation at a constant relaxation time, on r²SCAN's bands with spin–orbit coupling", "program": "The DFT code and BoltzTraP2 26.3.1"}, "notes": ["Each mass is that of one parabolic band with as many holes and the same conductivity or Seebeck coefficient.", "The values without an axis are for grains of all orientations side by side. In so low a symmetry the axes are the conductivity's principal ones, which are found anew at each doping and temperature.", "While one sign of carrier conducts, the coefficient depends on how the relaxation time changes with energy, and not on its length. The second set of values has scattering in proportion to the density of states, which in doped crystals missed measurements by more, nearly always falling short, and sometimes had the wrong sign.", "Doping only moves the Fermi level in the static crystal's bands, which is crude at 10²¹ per cm³. Phonon drag and polarons are left out, and whether the crystal can be so doped or so heated isn't calculated.", "The remaining notes are on the crystal's structure and ground state.", "The gap in r²SCAN is typically 20 to 30% too narrow, by our tests."], "caution": "Some of these results are doubtful; see the notes after them.", "values": {"net_doping_per_cm3": [1e+18, 1e+19, 1e+20, 1e+21], "seebeck_coefficient_microvolt_per_K": {"300 K": [509, 317, 152, 47], "600 K": [625, 428, 239, 88], "900 K": [684, 488, 294, 123]}, "seebeck_coefficient_with_scattering_by_density_of_states_microvolt_per_K": {"300 K": [409, 224, 92, 29], "600 K": [540, 345, 170, 54], "900 K": [605, 413, 226, 78]}, "seebeck_coefficient_by_axis_microvolt_per_K": {"best conducting": {"300 K": [500, 309, 148, 46], "600 K": [619, 422, 235, 87], "900 K": [679, 483, 290, 122]}, "second": {"300 K": [509, 316, 151, 47], "600 K": [625, 428, 239, 88], "900 K": [684, 488, 294, 123]}, "third": {"300 K": [523, 329, 157, 48], "600 K": [633, 435, 245, 89], "900 K": [689, 493, 298, 125]}}, "conductivity_over_relaxation_time_1e18_per_ohm_m_s": {"300 K": [0.058, 0.58, 5.8, 57], "600 K": [0.058, 0.58, 5.7, 56], "900 K": [0.057, 0.56, 5.6, 54]}, "conductivity_over_relaxation_time_by_axis_1e18_per_ohm_m_s": {"best conducting": {"300 K": [0.069, 0.69, 6.5, 61], "600 K": [0.065, 0.65, 6.4, 59], "900 K": [0.062, 0.62, 6.1, 58]}, "second": {"300 K": [0.059, 0.59, 5.8, 57], "600 K": [0.058, 0.58, 5.8, 56], "900 K": [0.057, 0.57, 5.7, 54]}, "third": {"300 K": [0.047, 0.47, 5.0, 53], "600 K": [0.05, 0.5, 5.1, 52], "900 K": [0.051, 0.51, 5.1, 50]}}, "undoped_seebeck_coefficient_microvolt_per_K": {"600 K": -11, "900 K": 13}, "undoped_seebeck_coefficient_with_scattering_by_density_of_states_microvolt_per_K": {"600 K": -637, "900 K": -389}, "undoped_seebeck_coefficient_by_axis_microvolt_per_K": {"best conducting": {"600 K": -173, "900 K": -44}, "second": {"600 K": 119, "900 K": 57}, "third": {"600 K": 89, "900 K": 40}}, "undoped_conductivity_over_relaxation_time_1e18_per_ohm_m_s": {"600 K": 2.9e-05, "900 K": 0.0036}, "undoped_conductivity_over_relaxation_time_by_axis_1e18_per_ohm_m_s": {"best conducting": {"600 K": 3.6e-05, "900 K": 0.0041}, "second": {"600 K": 2.6e-05, "900 K": 0.0034}, "third": {"600 K": 2.4e-05, "900 K": 0.0032}}, "undoped_carriers_of_each_sign_per_cm3": {"600 K": 240000000000000.0, "900 K": 3.1e+16}, "fermi_level_below_the_valence_band_top_eV": {"300 K": [-0.07, -0.01, 0.07, 0.27], "600 K": [-0.22, -0.1, 0.03, 0.26], "900 K": [-0.39, -0.21, -0.02, 0.24]}, "conductivity_mass_in_electron_masses": {"300 K": [0.48, 0.48, 0.49, 0.5], "600 K": [0.49, 0.49, 0.49, 0.51], "900 K": [0.5, 0.5, 0.5, 0.52]}, "seebeck_mass_in_electron_masses": {"300 K": [1.1, 1.2, 1.3, 1.6], "600 K": [1.4, 1.4, 1.4, 1.6], "900 K": [1.5, 1.5, 1.5, 1.6]}, "highest_power_factor_over_relaxation_time_1e10_W_per_m_K2_s": {"300 K": 15, "600 K": 46, "900 K": 83}, "doping_at_that_power_factor_per_cm3": {"300 K": 3e+20, "600 K": 5e+20, "900 K": 8e+20}, "seebeck_coefficient_at_that_power_factor_microvolt_per_K": {"300 K": 89, "600 K": 123, "900 K": 135}, "with_a_coefficient_of_at_least_100_microvolt_per_K": {"highest_power_factor_over_relaxation_time_1e10_W_per_m_K2_s": {"300 K": 15}, "doping_at_that_power_factor_per_cm3": {"300 K": 3e+20}, "seebeck_coefficient_at_that_power_factor_microvolt_per_K": {"300 K": 102}}, "gap_of_these_bands_eV": 1.25}, "structure": {"cell": {"a": 11.519, "b": 5.168, "c": 5.174, "beta": 116.53}, "sites": [["Be", "4c", 0.128, 0, 0.8702], ["Si", "4c", 0.1268, 0.4867, 0.3824], ["As", "2a", 0, 0.761, 0], ["P", "2b", 0, 0.2283, 0.5], ["P", "4c", 0.25, 0.2424, 0.2379]], "relaxed_in": "r²SCAN", "starting_structure": "a calculated one from the Open Quantum Materials Database"}, "ground_state": {"method": "r²SCAN", "program": "dft", "energy_above_hull_meV_per_atom": 4, "magnetic_order": "none"}, "notes_on_the_results": {"notes": ["The bands have a gap of 1.25 eV, against a gap of 1.29 eV without spin–orbit coupling.", "Within 0.3 eV of their top, the valence bands have maxima at Γ (one valley, shared by 2 bands) and at Γ (one valley, 0.13 eV lower).", "The sums count the calculated bands' states within 1.2 eV of the band edges, with BoltzTraP2's limit on the Fermi function's argument (fd._FD_XMAX) set to 60. For the second set, our script finds the mean squared velocity at each energy in bins of 0.005 meV, on up to eight randomly shifted k-meshes.", "BoltzTraP2 interpolated the bands from 614 k-points that symmetry leaves distinct, and misses further points near the edges by about 2 meV. As a check, the sums were repeated with those further points in the interpolation, with other random shifts. That changes the given tables of Seebeck coefficients and conductivities by 3% or less, with a coefficient's size taken as at least 86 μV/K and at most 500.", "The undoped values hang on the gap, and the coefficient above all on the assumption that electrons and holes have the same relaxation time. At 900 K the two sets disagree even in its sign, so the bands alone don't settle it. At 600 and 900 K they hold only for a perfect crystal, since a real one's defects can outnumber so few carriers. At 300 K so few carriers cross the gap that they aren't given.", "The highest power factor is sought among the dopings of 10¹⁷ to 10²¹ per cm³ that give the coefficient the carriers' own sign, and leave the Fermi level within 0.5 eV of the gap. At 300 K its coefficient is under 100 μV/K in size, so the carriers' own conduction of heat would leave a poor thermoelectric."], "on_the_method": {"known_error": "In our only tests with gaps over 1 eV in r²SCAN, on three oxides and TiCoSb, whose gaps reach 2.2 eV, it fell short of all 14 measured coefficients, typically by a third."}}, "run_times": {"this_property": ["r²SCAN+SOC single point with band energies, 4 runs (8 atoms, 75 k-points): from 8 s (bands at 38 k-points) to 33 s (bands at 280 k-points) on 16 vCPUs (AMD EPYC), summing to 75 s.", "BoltzTraP2, band interpolation and Boltzmann transport, 2 runs (8 atoms, 14 bands): 55 s (650 irreducible k-points) and 65 s (614 irreducible k-points) on 4 vCPUs (AMD EPYC).", "BoltzTraP2, band interpolation and search for valleys (8 atoms, 14 bands, 614 irreducible k-points): 35 s on 4 vCPUs (AMD EPYC).", "Together these used 30 vCPU-minutes."]}}